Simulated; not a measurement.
{"formula": "Mg2Pt3Ge", "space_group": "R-3m", "property": "relaxed structure and formation energy", "method": {"name": "r²SCAN", "program": "our DFT code", "known_error": "On alloys and other crystals with few anions or none in our tests, it missed measured formation enthalpies by 0.05 eV per atom and volumes by 1.5% on average. Its competing phases and elements may have used any of our builds. Put on one zero, their energies agreed within 0.13 meV per atom in nine of ten, but about one magnetic run in fifty ended in another state."}, "notes": ["A learned potential took the relaxation's first steps, and DFT finished it. No distortion of lower symmetry was looked for, except any that an order of spins or orbitals brings, so the crystal may be unstable against one.", "The values with spin–orbit coupling rest on a further run, with no atom moved. All the others leave it out. In our tests on six compounds, our DFT code and VASP differed by 0.01 eV per atom on average in the coupling's effect on the formation energy.", "The hull is built from a list of measured and predicted phases of these elements, in the same method. Most of those were relaxed by a learned potential and then loosely by DFT, which in a few left the potential's cell as it was.", "In our tests the cohesive energies of 22 transition metals missed by 0.4 eV per atom on average, and a compound carries its elements' errors in proportion.", "The states at the Fermi level are averaged over about 0.1 eV.", "The formation energy is relative to hcp Mg, fcc Pt and diamond Ge."], "values": {"formation_energy_eV_per_atom": -0.744, "energy_above_hull_meV_per_atom": 31, "cohesive_energy_eV_per_atom": 4.8, "band_gap_eV": 0.0, "states_at_fermi_level_per_eV_per_atom": 0.27, "unenhanced_sommerfeld_coefficient_mJ_per_K2_per_mol_of_atoms": 0.63, "density_g_per_cm3": 11.78, "volume_Å3_per_atom": 16.6, "magnetic_order": "none", "formation_energy_with_spin_orbit_eV_per_atom": -0.717, "band_gap_with_spin_orbit_eV": 0.0, "states_at_fermi_level_with_spin_orbit_per_eV_per_atom": 0.2, "dimensions_of_bonding": 3, "is_polar": false, "nearest_neighbours_Å": {"Pt–Ge": 2.49, "Mg–Pt": 2.87}, "neighbours": {"Mg": "9 Pt (3 at 2.87 and 6 at 3.10 Å), 4 Mg (1 at 2.94 and 3 at 3.28 Å) and 3 Ge at 3.18 Å", "Pt": "2 Ge at 2.49 Å, 4 Pt at 2.73 Å and 6 Mg (2 at 2.87 and 4 at 3.10 Å)", "Ge": "6 Pt at 2.49 Å and 6 Mg at 3.18 Å [distorted icosahedron]"}, "lowest_mixture_of_other_formulas": [{"formula": "Mg4Pt7Ge6", "space_group": "Im-3m", "share_of_atoms": 0.378, "formation_energy_eV_per_atom": -0.669, "structure_is_by_analogy": true}, {"formula": "MgPt", "space_group": "P4/mmm", "share_of_atoms": 0.356, "formation_energy_eV_per_atom": -0.912, "structure_is_by_analogy": true}, {"formula": "Mg2Pt5Ge", "space_group": "Pbam", "share_of_atoms": 0.267, "formation_energy_eV_per_atom": -0.741, "structure_is_from": "Alexandria"}], "energy_above_that_mixture_meV_per_atom": 31}, "structure": {"cell": {"a": 5.453, "c": 11.599}, "sites": [["Mg", "6c", 0, 0, 0.3734], ["Pt", "9d", 0.5, 0, 0.5], ["Ge", "3a", 0, 0, 0]], "relaxed_in": "r²SCAN", "before_relaxation": {"source": "a calculated one from the Alexandria database", "space_group": "R-3m", "cell": {"a": 5.492, "c": 11.741}, "sites": [["Mg", "6c", 0, 0, 0.3735], ["Pt", "9d", 0.5, 0, 0.5], ["Ge", "3a", 0, 0, 0]]}}, "notes_on_the_results": {"notes": ["Another structure of this formula, one from Alexandria in space group P6_3/mmc, lies 5 meV per atom above the crystal, which counts as a tie, and has nearly the same volume.", "No lower state came from starting with parallel spins.", "It has no gap, as the valence and conduction bands overlap, by at least 0.59 eV.", "With spin–orbit coupling it has no gap, as the valence and conduction bands overlap by at least 0.30 eV. Without it there is none, as they overlap by at least 0.59 eV. The two overlaps come from different k-points, so a change in them needn't all be the coupling's."]}, "run_times": {"relaxation_and_ground_state": ["The learned potential PET-MAD, first guess at the structure, which DFT may not use (6 atoms): 13 s on 4 vCPUs (AMD EPYC).", "Our DFT code, r²SCAN single point, 5 runs (6 atoms): from 7 s (108 k-points, spin-polarised) to 12 s (7×7×7 k-mesh, spin-polarised, light settings) on 4 vCPUs (AMD EPYC), summing to 49 s.", "Our DFT code, r²SCAN relaxation (6 atoms, 500 k-points, 4 steps): 15 s on 4 vCPUs (AMD EPYC).", "Our DFT code, r²SCAN single point with band energies, 3 runs (6 atoms, 8×8×8 k-mesh): from 9 s (bands at 19 k-points) to 17 s (bands at 247 k-points) on 4 vCPUs (AMD EPYC), summing to 37 s.", "Our DFT code, r²SCAN single point with band energies (6 atoms, 8×8×8 k-mesh, bands at 909 k-points): 12 s on 16 vCPUs (AMD EPYC).", "Our DFT code, r²SCAN single point with density of states (6 atoms, 6×6×6 k-mesh, 12×12×12 k-mesh for the density of states): 15 s on 4 vCPUs (AMD EPYC).", "Our DFT code, r²SCAN+SOC single point with density of states (6 atoms, 6×6×6 k-mesh, 12×12×12 k-mesh for the density of states): 15 s on 16 vCPUs (AMD EPYC).", "Our DFT code, r²SCAN+SOC single point with band energies (6 atoms, 6×6×6 k-mesh, bands at 11 k-points): 16 s on 4 vCPUs (AMD EPYC).", "Together these used 17 vCPU-minutes."]}}